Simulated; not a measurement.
{"material": "CuZn(110) on Mo₂C(101) (ζ-Fe₂N structure)", "family": "metal films on conducting carbides and nitrides", "design": {"metal": "CuZn(110)", "substrate": "Mo2C(101)"}, "interface": "CuZn(110) on Mo₂C(101) (ζ-Fe₂N structure)", "metal_structure": "caesium chloride", "model": "A clean film on a clean face, at 0 K. It is strained to a common cell with at least six of its atoms to a layer, and never to a smaller one or a multiple of that, even where the two lattices match, so it usually meets the face at many different sites. The work of adhesion is the work to part them, or twice the metal's surface energy if that is less. The contact angle follows from it by the Young–Dupré equation.", "method": "r²SCAN+rVV10 with PAW, in the DFT code. The learned potential PET-MAD searched for the face's reconstruction and the film's placing, and DFT relaxed the lowest that it found, with the ceramic's lower half held and the film's outer layers rigid. There is no dipole correction. The search had left different reconstructions on the slab's top and its underside, and the film was laid on each. The first is the top's, and the second is the underside's, copied to the top. The work is counted from the more stable interface, which is the first, to the lower of the two bare slabs and of the two free films. The structures, the distances and the work before the sides relax are that interface's. The ceramic's surface energy is that of a slab with the lower of those two reconstructions on both sides, by r²SCAN+rVV10, with its own PAW datasets and a smooth cutoff centred on 450 eV. Each material's crystal, the ceramic's surface energy and the metal's were calculated once beforehand, and aren't among this design's timed runs. The crystals are from the DFT code, and a surface energy whose method isn't given above is from the DFT code.", "check_against_measurements": {"summary": "The work of adhesion was compared with published wetting, mostly read at second hand (Samsonov 1980, Xiao 1996, Nicholas 1998, Frage 2002, and others). Nearly all is of liquid drops, whose works were divided by 0.78, the median ratio of the liquids' measured tensions to the calculated surface energies. Only six pairs on these crystals were scored, too few for a verdict. Changes between Ag, Cu, Co and Ni on TiN were 0.89 J/m² off, against 1.68 for predicting none. The one change of substrate was 2.7 J/m² off, against a single doubtful angle for Co on ZrN, so the least change is supported only for a change of metal. On TiN and TiC, Ag, Cu, Co and Sn came out 0.5 to 1.2 J/m² too high. Pairs that reacted in the laboratory or were disputed were left out, though some are allowed here, such as Co on TiC. The angle was not scored, and the height is unchecked. Those six are all on the rock salt structure. Two that were found later, Cu on Mo₂C and Ag on Ti₂SnC, were missed by 0.1 and 0.2 J/m². The second was calculated to wet fully, so its value is just twice silver's surface energy. The other structures are unchecked, as are films of Sb, Bi and compounds.", "properties": {"work of adhesion": {"bar": "missed, with an error in a change of 1.30 J/m² where at most 0.45 was allowed, on 4 independent changes where 8 were needed", "least_change_taken_as_resolved": "1.5 J/m²"}}}, "warnings": ["The film is perfectly ordered, and none of its elements is let gather at a face. Its contact angle is only formal."], "caution": "Some of these results are doubtful; see the notes after them.", "work_of_adhesion_J_per_m2": 2.86, "work_to_part_J_per_m2": 2.86, "work_to_part_before_sides_relax_J_per_m2": 3.75, "work_to_part_by_PET_MAD_J_per_m2": null, "given_back_as_sides_relax_J_per_m2": null, "contact_angle_degrees": 39, "metal_surface_energy_J_per_m2": 1.61, "ceramic_surface_energy_mean_of_both_faces_J_per_m2": 3.02, "first_layer_above_highest_ceramic_atom_angstrom": 1.87, "first_layer_to_nearest_ceramic_atom": {"Cu–Mo": {"least_angstrom": 2.55, "mean_angstrom": 2.66, "film_atoms": 7, "film_atoms_near_the_least": 7, "near_means_within_angstrom": 0.35}, "Cu–C": {"least_angstrom": 2.0, "mean_angstrom": 2.81, "film_atoms": 7, "film_atoms_near_the_least": 2, "near_means_within_angstrom": 0.35}, "Zn–Mo": {"least_angstrom": 2.52, "mean_angstrom": 2.66, "film_atoms": 7, "film_atoms_near_the_least": 7, "near_means_within_angstrom": 0.35}, "Zn–C": {"least_angstrom": 2.12, "mean_angstrom": 2.88, "film_atoms": 7, "film_atoms_near_the_least": 3, "near_means_within_angstrom": 0.35}}, "in_the_top_angstrom_of_a_cell_of_the_bare_face": "2 C and 4 Mo, for the reconstruction under the film", "area_angstrom2": 84.8, "film_principal_strains": [0.0654, -0.0481], "angle_as_laid_between_film_shortest_in_plane_bond_and_face_shortest_repeat_degrees": 34.9, "k_mesh": [3, 3, 1], "crystals": ["Mo₂C is indexed in Pbcn, with a = 4.718 Å, b = 6.040 Å, c = 5.197 Å, as DFT relaxed it. It started from the Materials Project's entry mp-1552, which PET-MAD relaxed first.", "CuZn is indexed in Pm-3m, with a = 2.906 Å, as DFT relaxed it. It started from the Crystallography Open Database's entry 9008814, which PET-MAD relaxed first."], "structure_relaxed_by_PET_MAD": {"cell_angstrom": [[-7.02, 6.04, 0.0], [-7.02, -6.04, 0.0], [0.0, 0.0, 28.391]], "elements": ["Mo", "Mo", "Mo", "Mo", "C", "C", "C", "C", "Mo", "Mo", "Mo", "Mo", "Mo", "Mo", "Mo", "Mo", "C", "C", "C", "C", "Mo", "Mo", "Mo", "Mo", "Mo", "Mo", "Mo", "Mo", "C", "C", "C", "C", "Mo", "Mo", "Mo", "Mo", "Mo", "Mo", "Mo", "Mo", "C", "C", "C", "C", "Mo", "Mo", "Mo", "Mo", "Mo", "Mo", "Mo", "Mo", "C", "C", "C", "C", "Mo", "Mo", "Mo", "Mo", "Mo", "Mo", "Mo", "Mo", "C", "C", "C", "C", "Mo", "Mo", "Mo", "Mo", "Zn", "Zn", "Zn", "Zn", "Zn", "Zn", "Zn", "Cu", "Cu", "Cu", "Cu", "Cu", "Cu", "Cu", "Zn", "Zn", "Zn", "Zn", "Zn", "Zn", "Zn", "Cu", "Cu", "Cu", "Cu", "Cu", "Cu", "Cu", "Zn", "Zn", "Zn", "Zn", "Zn", "Zn", "Zn", "Cu", "Cu", "Cu", "Cu", "Cu", "Cu", "Cu", "Zn", "Zn", "Zn", "Zn", "Zn", "Zn", "Zn", "Cu", "Cu", "Cu", "Cu", "Cu", "Cu", "Cu"], "positions_angstrom": [[-6.094, 3.778, 5.5], [-6.094, -2.262, 5.5], [-6.236, 0.759, 5.655], [-6.236, -5.281, 5.655], [-1.283, 0.702, 5.688], [-8.303, 0.702, 5.688], [-4.729, 2.273, 5.515], [-4.729, -3.767, 5.515], [-3.352, 0.756, 6.053], [-10.371, 0.756, 6.053], [-10.419, -2.264, 6.266], [-3.399, -2.264, 6.266], [-8.244, -3.729, 7.119], [-8.244, 2.31, 7.119], [-8.212, -0.7, 7.238], [-1.192, -0.7, 7.238], [-11.745, -0.741, 5.513], [-4.725, -0.741, 5.513], [-6.771, 3.784, 7.381], [-6.771, -2.256, 7.381], [-12.323, -0.73, 7.677], [-5.303, -0.73, 7.677], [-5.309, 2.242, 7.677], [-5.309, -3.798, 7.677], [-10.127, -2.226, 8.815], [-3.107, -2.226, 8.815], [-3.076, 0.716, 8.804], [-10.096, 0.716, 8.804], [-5.149, 0.739, 9.147], [-12.168, 0.739, 9.147], [-8.659, -3.759, 9.147], [-8.659, 2.281, 9.147], [-7.227, -5.304, 9.407], [-7.227, 0.736, 9.407], [-7.194, -2.284, 9.443], [-7.194, 3.756, 9.443], [-5.003, 2.285, 10.595], [-4.997, -3.757, 10.59], [-11.989, -0.721, 10.626], [-4.972, -0.719, 10.633], [-7.073, -0.744, 10.886], [-7.065, 5.285, 10.877], [-10.586, -2.258, 10.925], [-3.561, -2.272, 10.923], [-9.148, -0.732, 11.195], [-2.118, -0.758, 11.166], [-9.142, -3.76, 11.172], [-9.132, 2.258, 11.187], [-6.929, 3.772, 12.356], [-6.958, -2.297, 12.298], [-6.92, 0.694, 12.437], [-6.918, -5.305, 12.351], [-1.968, 0.75, 12.645], [-8.98, 0.741, 12.738], [-5.479, 2.261, 12.653], [-5.461, -3.761, 12.628], [-4.05, 0.72, 12.855], [-11.054, 0.751, 12.931], [-11.0, -2.308, 12.979], [-3.942, -2.314, 12.98], [-8.831, -3.712, 14.026], [-8.734, 2.395, 14.028], [-8.961, -0.847, 14.151], [-1.853, -0.815, 14.048], [-10.98, -0.775, 14.436], [-3.865, -0.776, 14.45], [-7.422, -2.228, 14.394], [-7.308, 3.883, 14.542], [-12.953, -0.573, 14.505], [-5.863, -0.818, 14.477], [-6.08, 2.238, 14.629], [-6.061, -3.78, 14.578], [-14.551, 3.753, 16.499], [-10.628, 1.634, 15.767], [-13.401, 6.252, 16.758], [-15.196, 0.784, 16.228], [-11.351, -1.094, 16.587], [-16.751, -1.816, 16.426], [-19.234, 2.478, 16.99], [-16.029, 5.829, 16.734], [-12.121, 3.592, 16.738], [-8.176, 2.093, 16.674], [-16.833, 2.887, 16.585], [-12.782, 1.013, 16.832], [-17.796, 0.845, 15.589], [-14.171, -1.608, 16.592], [-16.142, 4.166, 18.685], [-12.189, 2.386, 18.827], [-15.188, 6.772, 18.821], [-17.158, 1.485, 18.655], [-13.212, -0.271, 18.783], [-11.157, 5.032, 18.619], [-14.166, -2.801, 18.759], [-13.653, 4.594, 18.727], [-9.72, 2.881, 18.603], [-19.693, 1.089, 18.923], [-14.685, 1.991, 18.536], [-10.709, 0.33, 18.612], [-15.676, -0.622, 18.558], [-18.587, 3.766, 18.847], [-13.764, 3.126, 20.836], [-9.752, 1.4, 20.836], [-12.761, 5.714, 20.836], [-14.767, 0.537, 20.836], [-10.755, -1.189, 20.836], [-15.769, -2.051, 20.836], [-18.778, 2.263, 20.836], [-15.268, 5.283, 20.836], [-11.257, 3.557, 20.836], [-7.245, 1.832, 20.836], [-16.271, 2.694, 20.836], [-12.26, 0.969, 20.836], [-17.274, 0.106, 20.836], [-13.262, -1.62, 20.836], [-15.769, 3.988, 22.891], [-11.758, 2.263, 22.891], [-14.766, 6.577, 22.891], [-16.772, 1.4, 22.891], [-12.761, -0.326, 22.891], [-10.755, 4.851, 22.891], [-13.764, -2.914, 22.891], [-13.262, 4.42, 22.891], [-9.251, 2.694, 22.891], [-19.279, 0.969, 22.891], [-14.265, 1.832, 22.891], [-10.254, 0.106, 22.891], [-15.268, -0.757, 22.891], [-18.276, 3.557, 22.891]]}, "structure_relaxed_by_DFT": {"cell_angstrom": [[-7.02, 6.04, 0.0], [-7.02, -6.04, 0.0], [0.0, 0.0, 28.391]], "elements": ["Mo", "Mo", "Mo", "Mo", "C", "C", "C", "C", "Mo", "Mo", "Mo", "Mo", "Mo", "Mo", "Mo", "Mo", "C", "C", "C", "C", "Mo", "Mo", "Mo", "Mo", "Mo", "Mo", "Mo", "Mo", "C", "C", "C", "C", "Mo", "Mo", "Mo", "Mo", "Mo", "Mo", "Mo", "Mo", "C", "C", "C", "C", "Mo", "Mo", "Mo", "Mo", "Mo", "Mo", "Mo", "Mo", "C", "C", "C", "C", "Mo", "Mo", "Mo", "Mo", "Mo", "Mo", "Mo", "Mo", "C", "C", "C", "C", "Mo", "Mo", "Mo", "Mo", "Zn", "Zn", "Zn", "Zn", "Zn", "Zn", "Zn", "Cu", "Cu", "Cu", "Cu", "Cu", "Cu", "Cu", "Zn", "Zn", "Zn", "Zn", "Zn", "Zn", "Zn", "Cu", "Cu", "Cu", "Cu", "Cu", "Cu", "Cu", "Zn", "Zn", "Zn", "Zn", "Zn", "Zn", "Zn", "Cu", "Cu", "Cu", "Cu", "Cu", "Cu", "Cu", "Zn", "Zn", "Zn", "Zn", "Zn", "Zn", "Zn", "Cu", "Cu", "Cu", "Cu", "Cu", "Cu", "Cu"], "positions_angstrom": [[-6.094, 3.778, 5.5], [-6.094, -2.262, 5.5], [-6.236, 0.759, 5.655], [-6.236, -5.281, 5.655], [-1.283, 0.702, 5.688], [-8.303, 0.702, 5.688], [-4.729, 2.273, 5.515], [-4.729, -3.767, 5.515], [-3.352, 0.756, 6.053], [-10.371, 0.756, 6.053], [-10.419, -2.264, 6.266], [-3.399, -2.264, 6.266], [-8.244, -3.729, 7.119], [-8.244, 2.31, 7.119], [-8.212, -0.7, 7.238], [-1.192, -0.7, 7.238], [-11.745, -0.741, 5.513], [-4.725, -0.741, 5.513], [-6.771, 3.784, 7.381], [-6.771, -2.256, 7.381], [-12.323, -0.73, 7.677], [-5.303, -0.73, 7.677], [-5.309, 2.242, 7.677], [-5.309, -3.798, 7.677], [-10.127, -2.226, 8.815], [-3.107, -2.226, 8.815], [-3.076, 0.716, 8.804], [-10.096, 0.716, 8.804], [-5.149, 0.739, 9.147], [-12.168, 0.739, 9.147], [-8.659, -3.759, 9.147], [-8.659, 2.281, 9.147], [-7.227, -5.304, 9.407], [-7.227, 0.736, 9.407], [-7.194, -2.284, 9.443], [-7.194, 3.756, 9.443], [-5.022, 2.301, 10.589], [-5.003, -3.742, 10.569], [-11.999, -0.715, 10.633], [-4.983, -0.716, 10.634], [-7.079, -0.737, 10.88], [-7.073, 5.288, 10.875], [-10.597, -2.262, 10.953], [-3.564, -2.271, 10.934], [-9.163, -0.73, 11.146], [-2.13, -0.747, 11.137], [-9.143, -3.764, 11.172], [-9.136, 2.251, 11.179], [-6.97, 3.771, 12.337], [-6.987, -2.298, 12.279], [-6.956, 0.702, 12.405], [-6.945, -5.298, 12.33], [-1.997, 0.736, 12.621], [-9.011, 0.713, 12.698], [-5.523, 2.259, 12.623], [-5.505, -3.764, 12.584], [-4.083, 0.709, 12.844], [-11.09, 0.73, 12.892], [-11.044, -2.339, 13.007], [-4.002, -2.336, 12.976], [-8.855, -3.724, 13.994], [-8.823, 2.398, 13.98], [-8.962, -0.822, 14.134], [-1.875, -0.779, 14.046], [-10.969, -0.744, 14.448], [-3.871, -0.78, 14.466], [-7.422, -2.237, 14.365], [-7.374, 3.868, 14.509], [-12.96, -0.612, 14.448], [-5.886, -0.807, 14.444], [-6.117, 2.263, 14.591], [-6.048, -3.768, 14.548], [-14.573, 3.646, 16.471], [-10.602, 1.633, 15.845], [-13.41, 6.215, 16.728], [-15.244, 0.817, 16.215], [-11.436, -1.037, 16.59], [-16.765, -1.804, 16.383], [-19.289, 2.479, 16.945], [-16.031, 5.742, 16.686], [-12.144, 3.644, 16.69], [-8.154, 2.051, 16.59], [-16.922, 3.016, 16.445], [-12.818, 1.066, 16.776], [-17.841, 0.908, 15.54], [-14.181, -1.609, 16.519], [-16.134, 4.123, 18.63], [-12.172, 2.389, 18.758], [-15.191, 6.764, 18.743], [-17.166, 1.486, 18.512], [-13.204, -0.296, 18.689], [-11.16, 5.031, 18.572], [-14.169, -2.806, 18.686], [-13.67, 4.591, 18.659], [-9.709, 2.89, 18.521], [-19.685, 1.078, 18.859], [-14.673, 1.951, 18.524], [-10.697, 0.342, 18.571], [-15.684, -0.614, 18.477], [-18.571, 3.751, 18.785], [-13.728, 3.103, 20.742], [-9.717, 1.378, 20.742], [-12.726, 5.692, 20.742], [-14.731, 0.515, 20.742], [-10.72, -1.211, 20.742], [-15.734, -2.074, 20.742], [-18.742, 2.24, 20.742], [-15.232, 5.26, 20.742], [-11.221, 3.535, 20.742], [-7.21, 1.809, 20.742], [-16.235, 2.672, 20.742], [-12.224, 0.946, 20.742], [-17.238, 0.083, 20.742], [-13.227, -1.642, 20.742], [-15.734, 3.966, 22.797], [-11.723, 2.24, 22.797], [-14.731, 6.555, 22.797], [-16.737, 1.378, 22.797], [-12.726, -0.348, 22.797], [-10.72, 4.829, 22.797], [-13.728, -2.937, 22.797], [-13.227, 4.398, 22.797], [-9.216, 2.672, 22.797], [-19.244, 0.946, 22.797], [-14.23, 1.809, 22.797], [-10.218, 0.083, 22.797], [-15.232, -0.78, 22.797], [-18.241, 3.535, 22.797]]}, "notes_on_the_results": {"warnings": ["The film lies on a reconstruction that, when bare, is 0.17 J/m² above the other. The work to part assumes that the face has time to rebuild as it's bared, and would be 3.03 J/m² if it hadn't. A film that is laid cold may stay on the lower reconstruction, where it takes 2.71 J/m² to part.", "The face's reconstructions come from short searches, so the film or the bare face may prefer yet another."], "why_null": "work_to_part_by_PET_MAD_J_per_m2 and given_back_as_sides_relax_J_per_m2 weren't calculated for the slabs that give the work to part."}, "run_times": ["search of a film's placings with PET-MAD (128 atoms): 159 s on 16 vCPUs (AMD EPYC).", "r²SCAN+rVV10 relaxation of a slab, 5 runs (56 to 128 atoms): 85 to 822 s each on 16 vCPUs (AMD EPYC, Intel Xeon).", "r²SCAN+rVV10 single point of a bare slab, 2 runs (72 atoms): 44 to 98 s each on 16 vCPUs (Intel Xeon).", "r²SCAN+rVV10 single point of a bare film in the DFT code, 2 runs (56 atoms): 26 to 40 s each on 16 vCPUs (AMD EPYC, Intel Xeon).", "r²SCAN+rVV10 single point of a joined cell, 2 runs (128 atoms): 108 to 111 s each on 16 vCPUs (Intel Xeon).", "search of a film's placings with PET-MAD (128 atoms): 141 s on 16 vCPUs (AMD EPYC).", "r²SCAN+rVV10 relaxation of a joined cell (128 atoms): 352 s on 16 vCPUs (Intel Xeon).", "r²SCAN+rVV10 relaxation of a bare slab, 2 runs (72 atoms): 152 to 222 s each on 16 vCPUs (AMD EPYC, Intel Xeon).", "r²SCAN+rVV10 relaxation of a bare film in the DFT code, 2 runs (56 atoms): 113 to 1,070 s each on 16 vCPUs (Intel Xeon)."]}